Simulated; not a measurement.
{"formula": "Ti2MnIr", "space_group": "Fm-3m", "property": "optical response and colour of a metal", "method": {"name": "r²SCAN", "program": "dft", "known_error": "In our tests on 21 metals, its reflectance near 633 nm missed the measured one by 4 percentage points in the median, but by 19 to 28 in copper, TiN and AuAl₂, and in an earlier test by 38 in VN."}, "notes": ["The spectrum is that of independent particles, without local fields or spin–orbit coupling. The free electrons' damping isn't calculated, but taken as 0.1 eV. The transitions between bands are smeared by 0.1 eV, and their lifetimes, which would smooth peaks and dips, are left out.", "A reflectance is a flat surface's at normal incidence, and the colour is that of its mirror reflection in daylight. They and ε are means over polarisations. The film is free-standing and has that mean ε, and the sunlight is AM1.5G. The sphere is far smaller than the wavelength, and a value for a range is a mean over photon energy.", "The lowest plasmon is taken as the first energy at which ε₁ rises through zero with an ε₂ under 2, or under 5 if that zero is sharp. The strongest peak of energy loss can lie far higher. Over 8 eV ε₁ often grazes zero, so the plasmon can be many eV wide, and another zero could have counted. Its energy hasn't been tested against measurement."], "values": {"unscreened_plasma_energy_of_free_electrons_eV": 3.21, "lowest_plasmon_eV": 13.47, "interband_onset_eV": null, "reflectance_percent": {"450 nm": 65, "550 nm": 64, "633 nm": 61, "650 nm": 61}, "permittivity_at_633_nm": {"ε1": 24, "ε2": 42}, "interband_ε2": {"0.5 eV": 18, "0.75 eV": 8.7, "1 eV": 12, "1.25 eV": 21, "1.5 eV": 28, "2 eV": 42, "3 eV": 29, "5 eV": 14}, "colour_CIELAB": {"L*": 84, "a*": -2, "b*": -1, "C*": 2}, "sunlight_absorbed_by_an_opaque_piece_percent": 42, "daylight_through_a_10_nm_film_percent": 8, "absorption_of_a_small_sphere_in_water_um2_per_um3": {"400 to 700 nm": 6.4, "700 to 1350 nm": 1.7}, "mean_interband_ε2_from_800_to_2500_nm": 16}, "structure": {"cell": {"a": 6.063}, "sites": [["Ti", "8c", 0.25, 0.25, 0.25], ["Mn", "4a", 0, 0, 0], ["Ir", "4b", 0.5, 0.5, 0.5]], "relaxed_in": "r²SCAN", "starting_structure": "a calculated one from the Open Quantum Materials Database"}, "ground_state": {"method": "r²SCAN", "program": "dft", "energy_above_hull_meV_per_atom": 0, "magnetic_order": "none"}, "notes_on_the_results": {"notes": ["The mean ε₁ first rises through zero at 0.62 eV, but with an ε₂ of 15 that is too damped to count as a plasmon. The lowest zero that is sharp, or has little loss, is the plasmon at 13.47 eV.", "Up to 8 eV, the mean ε₂ of the transitions between bands has a local peak of 48 at 2.2 eV. It is already over 1 at 0.3 eV, the lowest energy that is looked at, so no onset is given. A clear window, in which it stays under 1 just above the plasmon, is looked for only where the plasmon lies under 5 eV.", "Between 0.5 and 5 eV, a small sphere of it in water absorbs with its most prominent peak at 0.62 eV, where its cross-section for each volume is 4.2 μm² per μm³ and ε is 0.53 + 15i. By 5 eV that cross-section has risen further, to 38. The sphere's plasmon needs ε₁ near −3.5 and a small ε₂.", "The remaining notes are on the crystal's structure and ground state.", "Spin–orbit coupling takes the ground state's density of states at the Fermi level from 0.20 to 0.15 per eV per atom."]}, "run_times": {"this_property": ["r²SCAN single point with independent-particle optics (4 atoms, 1,024 k-points, 67 bands, k·p interpolation between the k-points): 21 s on 4 vCPUs (AMD EPYC)."]}}